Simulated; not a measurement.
{"formula": "LiSr2(CN2)Br3", "space_group": "Fd-3m", "property": "point defect", "of": {"defect": "O on N's site"}, "method": {"name": "HSE06 supercell at one k-point, with the atoms held where r²SCAN left them after a search in PBEsol, and corrected for its size", "program": "VASP 6.6.1, with our DFT code for the band gap and the permittivities, and pydefect 0.10.1 for the correction"}, "notes": ["Charges from +1 to −1 were calculated, in a supercell of 72 atoms whose images lie 10.3 Å apart. There, at one mean-value k-point, away from Γ, VASP relaxed ten defect structures with PBEsol, and then, with r²SCAN, the best at each charge that the defect held. A relaxation stops, often at its first step in the second functional, once it is predicted to gain under 4 meV more in the first or 8 meV in the second, and that gain is counted. One that runs out of steps may have up to 50 meV left. The size correction (after Kumagai and Oba) uses a static permittivity of 12.5.", "Only the nearest neighbours are listed, so longer bonds may be left out.", "The remaining notes are on the crystal's structure and ground state.", "The gap in r²SCAN is typically 20 to 30% too narrow, by our tests."], "caution": "Some of these results are doubtful; see the notes after them.", "structure": {"origin_choice": 2, "cell": {"a": 14.632}, "sites": [["Li", "16c", 0, 0, 0], ["Sr", "32e", 0.2783, 0.2783, 0.2783], ["C", "16d", 0.5, 0.5, 0.5], ["N", "32e", 0.4517, 0.4517, 0.4517], ["Br", "48f", 0.3211, 0.125, 0.125]], "relaxed_in": "r²SCAN", "starting_structure": "a calculated one from the Materials Project"}, "values": {"host_band_gap_eV": 5.22, "stable_charges": [1, -1], "transition_levels": [{"charges": "+1/-1", "above_valence_band_eV": 3.76, "below_conduction_band_eV": 1.46}]}, "ground_state": {"method": "r²SCAN", "program": "our DFT code", "energy_above_hull_meV_per_atom": 0, "magnetic_order": "none"}, "notes_on_the_results": {"notes": ["VASP then ran HSE06 on three of the defect's structures and on the perfect cell, with the atoms held. Those are the states that were stable in r²SCAN or might become so, and the hybrid hasn't tested any other charge. The valence-band top is the perfect cell's highest level, moved by r²SCAN's step from its k-point to the true top, and the gap of 5.2 eV is HSE06's by our DFT code.", "As the Fermi level rises through the gap, the defect's charge goes from +1 to −1. (+1/−1) lies 3.76 eV above the valence-band top and 1.46 eV below the conduction-band bottom. It takes more than one electron at once (negative U), and there the charge 0 lies 0.14 eV higher.", "Counting from the valence-band top, the study from r²SCAN's energies, in the same gap, has (+1/−1) at 3.74 eV.", "At a charge of +1, it has 1 C at 1.22 Å, where N had 1 C at 1.22 Å. At a charge of −1, it has 1 C at 1.39 Å, where N had 1 C at 1.22 Å.", "HSE06 often makes so wide a gap too narrow, by a few tenths of an eV or, in the widest, by over 2 eV, so levels may lie further from one edge or both than is given, and one just inside the true gap may be missed."], "on_the_method": {"known_error": "Twenty donors' levels were 0.13 eV from measured ones on average, but the eight deeper than 0.1 eV were 0.3 off and the worst 1.2."}}, "run_times": {"this_property": ["Our DFT code, r²SCAN single point (36 atoms, 16 k-points): 15 s on 4 vCPUs (Intel Xeon).", "Our DFT code, HSE06 single point (36 atoms, 2×2×2 k-mesh): 86 s on 16 vCPUs (Intel Xeon).", "Our DFT code, r²SCAN single point with band energies (36 atoms, 3×3×3 k-mesh, bands at 4 k-points): 48 s on 4 vCPUs (Intel Xeon).", "Our DFT code, r²SCAN DFPT Γ-point phonons, permittivity and Born charges with their ground state (36 atoms, 16 k-points, further k-points of its own for the field's response): 2.1 min on 16 vCPUs (Intel Xeon).", "pydefect, finite-size charge corrections, 11 runs: 2 to 3 s each on 4 vCPUs (AMD EPYC), summing to 25 s.", "Its runs, timed or not, include those on the perfect crystal, and the semilocal search for the defect's structures."]}}